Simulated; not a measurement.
{"formula": "Si2(CN2)N2", "space_group": "Aea2", "property": "point defect", "of": {"defect": "Ni on C's site"}, "method": {"name": "DD-RSH-CAM supercell at one k-point, with the atoms relaxed from where r²SCAN left them after a search in PBEsol, and corrected for its size", "program": "VASP 6.6.1, with our DFT code for the band gap and the permittivities, and pydefect 0.10.1 for the correction", "known_error": "Only four levels of V to Ni in semiconductors were checked, which were 0.5 eV from measured ones on average and up to 1.2; those tests had no relaxation in the hybrid. This method failed a later check on 3d metals on a host atom's site, though it would have passed without the cases in Ge. It missed 4 of 13 measured levels, and we allowed at most a fifth. With each missed one put at a band edge, it was off by 27% of the gap on average, and a guess of mid-gap by 28%. That leaves out 32 more, which it hadn't settled or hadn't been run for. Of the 8 in hosts other than Ge it missed 1, and was off by 19%, against that guess's 23%."}, "notes": ["Charges from +2 to −4 were calculated, in a supercell of 84 atoms whose images lie 10.9 Å apart. There, at one mean-value k-point, away from Γ, VASP relaxed 39 defect structures with PBEsol, and then, with r²SCAN, the best at each charge that the defect held. A relaxation stops, often at its first step in the second functional, once it is predicted to gain under 4 meV more in the first or 8 meV in the second, and that gain is counted. One that runs out of steps may have up to 50 meV left. The size correction (after Kumagai and Oba) uses a static permittivity of 4.9 to 8.8 by axis.", "VASP then relaxed the perfect cell and eight of the defect's structures in DD-RSH-CAM, on the same lattice. The perfect cell's atoms moved by up to 0.06 Å, which gained 0.23 eV, and the defect's structures were given the same moves beforehand. The valence-band top is the perfect cell's highest level, moved by r²SCAN's step from its k-point to the true top. The gap of 7.46 eV is DD-RSH-CAM's by our DFT code on r²SCAN's structure, plus the 0.02 eV by which relaxing widened it at the cell's k-point. DD-RSH-CAM's share of exact exchange falls from 100% at short range to 30% at long range, which is the inverse of the crystal's electronic permittivity, and is half way between at 0.4 Å.", "Only the nearest neighbours are listed, so longer bonds may be left out.", "The remaining notes are on the crystal's structure and ground state.", "The gap in r²SCAN is typically 20 to 30% too narrow, by our tests."], "caution": "Some of these results are doubtful; see the notes after them.", "structure": {"cell": {"a": 5.469, "b": 13.925, "c": 4.85}, "sites": [["Si", "8b", 0.0971, 0.2023, 0], ["C", "4a", 0, 0, 0.0489], ["N", "8b", 0.0286, 0.0856, 0.0551], ["N", "8b", 0.1257, 0.2281, 0.6543]], "relaxed_in": "r²SCAN", "starting_structure": "a calculated one from the Materials Project"}, "values": {"stable_charges": null, "transition_levels": null}, "ground_state": {"method": "r²SCAN", "program": "our DFT code", "energy_above_hull_meV_per_atom": 85, "magnetic_order": "none"}, "notes_on_the_results": {"notes": ["The defect's levels aren't settled, since at a charge of −4 the whole cell rearranged. Started from the same rearrangement, the perfect supercell gains nothing that matters in PBEsol, so the rearrangement is the defect's own, and reaches too far for this cell. The study goes on without counting those runs of the defect, so none of the numbers below is settled.", "As the Fermi level rises through the gap, the defect's charge goes from +2 to +1, then −1, then −2, then −3. (+2/+1) lies 0.34 eV above the valence-band top and 7.13 eV below the conduction-band bottom. (+1/−1) lies 2.37 eV above the valence-band top and 5.10 eV below the conduction-band bottom. It takes more than one electron at once (negative U), and there the charge 0 lies 2.00 eV higher. (−1/−2) lies 4.27 eV above the valence-band top and 3.20 eV below the conduction-band bottom. (−2/−3) lies 6.54 eV above the valence-band top and 0.92 eV below the conduction-band bottom.", "Counting from the valence-band top, the study from r²SCAN's energies, in HSE06's gap of 5.8 eV, has (+1/0) at 1.12 eV; (0/−1) at 2.63 eV; (−1/−2) at 3.33 eV; (−2/−3) at 5.10 eV. That puts (+1/0) 4.65 eV, (0/−1) 3.14 eV, (−1/−2) 2.44 eV and (−2/−3) 0.67 eV below HSE06's conduction-band bottom.", "At a charge of −2, with two unpaired electrons and 94% of the atoms' spin on one Ni, it has 2 N at 1.72 to 1.81 Å, where C had 2 N at 1.19 Å, and lies 0.7 Å off the site, and one N atom has moved 1.4 Å away from the defect's site. At a charge of −3, with one unpaired electron and 97% of the atoms' spin on one Ni, it has 2 N at 1.87 Å, where C had 2 N at 1.19 Å, and lies 0.8 Å off the site, and 2 N atoms have moved 1.2 Å away from the defect's site. At a charge of −1, with one unpaired electron and 73% of the atoms' spin on one Ni, it has 2 N at 1.76 Å, where C had 2 N at 1.19 Å, and lies 0.7 Å off the site, and one N atom has moved 1.3 Å away from the defect's site. At a charge of +1, with three unpaired electrons and 88% of the atoms' spin on two N, it has 3 N at 1.78 to 2.07 Å, where C had 2 N at 1.19 Å, and lies 1.4 Å off the site. At a charge of +2, it has 3 N at 1.87 to 2.11 Å, where C had 2 N at 1.19 Å, and lies 1.7 Å off the site, and 2 N atoms have moved 1.3 to 1.4 Å away from the defect's site, and two N have formed a bond of 1.58 Å.", "The defect's own relaxation in DD-RSH-CAM gained 2.28 eV at +2, 0.92 eV at +1, 0.09 eV at 0, 0.64 eV at −1, 0.40 eV at −2, 0.30 eV at −3 and 0.41 eV at −4.", "At a charge of −2 the defect can capture a hole from the valence-band top, which frees 4.27 eV. Its luminescence isn't settled, since its levels aren't, so these numbers are only for information. The atoms then move, by 2.1 amu^½ Å in mass-weighted distance, and give 0.96 eV to phonons, so the emission peaks at 3.31 eV. Of that relaxation, 0.30 eV is the correction for the cell's size, mostly for the ions' polarisation beyond it. The motion and its forces are only those within the cell. By the forces that set off that motion, the phonons' mean energy is 93 meV, and so the Huang–Rhys factor is 10. That makes the band 0.70 eV wide at half its height in the cold, and 0.72 eV at 300 K. The two states' parabolas cross 2.9 eV up, which is the classical barrier to capture without light. Any error in DD-RSH-CAM's gap passes into these energies.", "At a charge of −4 at least one starting structure didn't settle, or rearranged the whole cell, and is left out. Where Ni has a partly filled d or f shell, its levels are less sure, since its starting structures and spins come from semilocal functionals, and a hybrid too can misplace such a shell.", "These further numbers aren't settled. Another state at a charge of −4 isn't counted, since the whole cell rearranged before the hybrid's own relaxation. If it is counted, then by DD-RSH-CAM's own states, at +2, +1, 0, −1, −2, −3 and −4, the uncounted state at a charge of −4 misses being stable by 1.07 eV.", "No functional gave this defect settled charges or levels, so there are none to compare.", "Across a series of dopants on C's site in this crystal, r²SCAN, HSE06 and DD-RSH-CAM only partly agree on the trend of the levels that all three give as values. Among 9 dopants, 21 pairs of those levels have the same charges and lie at least 5% of the gap apart in some functional, and all three put 16 of these pairs in the same order. That leaves out any level that one of them doesn't settle, on which they may agree less. On whether a dopant can turn positive, negative, both or neither anywhere in the gap, they agree for 4 of the 6 whose stable charges all three give."]}, "run_times": {"this_property": ["Our DFT code, r²SCAN DFPT permittivity and Born charges with their ground state (14 atoms, 75 k-points, further k-points of its own for the field's response): 8 s on 16 vCPUs (AMD EPYC).", "Our DFT code, RPA@r²SCAN dielectric matrix at one q-point with its ground state (14 atoms, 6 k-points, 770 empty bands, 150 eV screening cutoff): 28 s on 16 vCPUs (AMD EPYC).", "Our DFT code, DD-RSH-CAM single point (14 atoms, 36 k-points): 24 s on 16 vCPUs (AMD EPYC).", "Our DFT code, DD-RSH-CAM's screened stand-in single point with band energies (14 atoms, 36 k-points, bands at 5 k-points): 42 s on 16 vCPUs (AMD EPYC).", "Our DFT code, r²SCAN single point (14 atoms, 75 k-points): 8 s on 4 vCPUs (AMD EPYC).", "Our DFT code, HSE06 single point with band energies (14 atoms, 36 k-points, bands at 5 k-points): 26 s on 16 vCPUs (AMD EPYC).", "Our DFT code, r²SCAN single point with band energies (14 atoms, 144 k-points, bands at 4 k-points): 12 s on 4 vCPUs (AMD EPYC).", "Our DFT code, r²SCAN DFPT Γ-point phonons, permittivity and Born charges with their ground state (14 atoms, 75 k-points, further k-points of its own for the field's response): 12 s on 16 vCPUs (AMD EPYC).", "pydefect, finite-size charge corrections, 52 runs: 1 to 4 s each on 4 vCPUs (AMD EPYC), summing to 2.1 min.", "Its runs, timed or not, include those on the perfect crystal, and the semilocal search for the defect's structures."]}}